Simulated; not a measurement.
{"formula": "Cs4P2Se9", "space_group": "C2/c", "property": "band gap under pressure", "method": {"name": "r²SCAN+rVV10, from cells of slightly less and more volume with the shape and atoms relaxed, at 0 K", "program": "dft", "known_error": "In our tests of r²SCAN on nine mostly stiff crystals without moments, the gap's dE/d ln V was on average 1.0 eV from the measured one and its dE/dP 7 meV per GPa, though a soft crystal's error per GPa can be many times that."}, "notes": ["The remaining notes are on the crystal's structure and ground state.", "The gap in r²SCAN+rVV10 is typically 20 to 30% too narrow, by our tests."], "caution": "Some of these results are doubtful; see the notes after them.", "structure": {"cell": {"a": 10.09, "b": 10.568, "c": 19.512, "beta": 93.48}, "sites": [["Cs", "8f", 0.034, 0.2511, 0.4756], ["Cs", "8f", 0.1599, 0.096, 0.8281], ["P", "8f", 0.2399, 0.0073, 0.6224], ["Se", "4e", 0, 0.4043, 0.25], ["Se", "8f", 0.0323, 0.4738, 0.8503], ["Se", "8f", 0.1281, 0.1242, 0.1811], ["Se", "8f", 0.1931, 0.2018, 0.646], ["Se", "8f", 0.2495, 0.4636, 0.9869]], "relaxed_in": "r²SCAN+rVV10", "starting_structure": "a calculated one from the Materials Project"}, "values": {"gap_slope_with_pressure_meV_per_GPa": -31.1, "gap_slope_with_log_volume_eV": 0.45, "least_direct_gap_slope_with_log_volume_eV": 0.45, "hydrostatic_bulk_modulus_GPa": 14.5}, "ground_state": {"method": "r²SCAN+rVV10", "program": "dft", "energy_above_hull_meV_per_atom": 0, "band_gap_eV": 1.82, "magnetic_order": "none"}, "notes_on_the_results": {"notes": ["With 2% less and more volume (steps of 0.02 in ln V), and the shape and atoms relaxed, the pressure changes by +0.30 and −0.27 GPa, which is a bulk modulus of 14.5 GPa. Each 1% of volume changes a by 0.23%, b by 0.44% and c by 0.34%, and the angles too.", "The r²SCAN+rVV10 gap changes by −9 meV when squeezed and by +9 meV when stretched, so dE/d ln V is 0.45 eV and dE/dP is −31.1 meV per GPa.", "The gap stays direct, so the least direct gap has nearly the same slope.", "A slope of under 1 eV in the volume is within the method's error, so even its sign is unsure."]}, "run_times": {"this_property": ["r²SCAN+rVV10 relaxation in a fixed cell, 7 runs (30 atoms, 48 k-points): from 66 s (5 steps) to 4.0 min (8 steps) on 16 vCPUs (Intel Xeon), summing to 17 min.", "r²SCAN+rVV10 single point with band energies, 3 runs (30 atoms, bands at 27 k-points): from 17 s to 35 s (both of those: 15 k-points) on 16 vCPUs (Intel Xeon), summing to 83 s.", "Together these used 4.9 vCPU-hours."]}}